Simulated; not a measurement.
{"formula": "Nb2Al", "space_group": "P4_2/mnm", "property": "orbital make-up of the electronic states", "method": {"name": "r²SCAN, with Löwdin's projections of the states", "program": "our DFT code", "known_error": "In our tests on 61 crystals, our DFT code and VASP agreed within 0.05 eV on a centre and 1 point on a share nine times in ten, but another choice of orbitals often changes a share by 10 to 60% of itself, and typically moves a centre by 0.1 eV, or by 0.3 for an early metal's d and 0.7 for a metal's p."}, "notes": ["Our DFT code projects the states on free atoms' orbitals, made orthogonal by Löwdin's method, and our own script averages over energy, so counts and shares are approximate.", "A shell's centre is the mean energy of the middle 80% of its filled states, over all its element's atoms, and its marks are the means around their 10% and 90% points. Its count includes its share of the bonds, so a formally empty shell has one too.", "Energies are from the Fermi level, and states are counted down to −17 eV. A shell may have gaps between its marks, so its centre is a mean and needn't be a level. Weight in a distant band can pull a mark far out, and the centre too.", "Densities of states are of both spins, and are converged to about 5%, except beside narrow peaks and in dips. Those at the Fermi level are averaged over about 0.1 eV, so beside a steep edge they take in its tail.", "The rest of the states lies in shells that aren't named, such as most elements' outer s, or in no orbital, as between the atoms. Most metals' empty p shells aren't projected on, so their neighbours' counts and shares take in part of that weight."], "structure": {"cell": {"a": 9.967, "c": 5.16}, "sites": [["Nb", "4f", 0.3961, 0.3961, 0], ["Nb", "8i", 0.1274, 0.4649, 0], ["Nb", "8j", 0.1814, 0.1814, 0.2529], ["Al", "2a", 0, 0, 0], ["Al", "8i", 0.067, 0.739, 0]], "relaxed_in": "r²SCAN", "starting_structure": "a calculated one from the Materials Project"}, "values": {"filled_shells": {"Nb 4d": {"electrons_per_atom": 4.3, "centre_eV": -1.88, "lower_mark_eV": -4.0, "upper_mark_eV": -0.4}, "Al 3p": {"electrons_per_atom": 2.2, "centre_eV": -2.86, "lower_mark_eV": -5.9, "upper_mark_eV": -0.9}}, "states_at_the_fermi_level_per_eV_per_atom": 0.61, "mean_states_per_eV_per_atom_in_ranges_from_the_fermi_level": {"−1.5 to 0 eV": 0.93, "−0.3 to 0 eV": 0.71, "0 to 0.3 eV": 0.56, "0 to 1.5 eV": 0.6}, "shares_at_the_fermi_level_percent": {"Nb 4d": 84, "Al 3p": 7, "the rest": 9}, "states_at_the_fermi_level_per_eV_per_atom_of_its_element": {"Nb 4d": 0.77, "Al 3p": 0.13}}, "ground_state": {"method": "r²SCAN", "program": "our DFT code", "energy_above_hull_meV_per_atom": 0, "magnetic_order": "none"}, "notes_on_the_results": {"notes": ["Within 1.5 eV of the Fermi level the density of states, per eV and atom and averaged over about 0.1 eV, is highest (1.16) at −1.25 eV. It stays above half of that from −2.73 to +0.03 eV. Within 1.5 eV of the Fermi level it is lowest (0.43) at +1.45 eV."]}, "run_times": {"this_property": ["Our DFT code, r²SCAN single point with density of states (30 atoms, 112 k-points, 637-point k-mesh for the density of states): 44 s on 16 vCPUs (AMD EPYC)."]}}